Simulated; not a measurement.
{"formula": "KNa3Br4", "space_group": "Cmmm", "property": "band gap", "method": {"name": "HSE06, without phonons or spin–orbit coupling, but for the values that name the coupling", "program": "dft"}, "notes": ["The change that spin–orbit coupling makes to the gap is from HSE06 made self-consistent with it."], "values": {"band_gap_eV": 5.4, "gap_type": "direct", "valence_top_at": "Γ", "conduction_bottom_at": "Γ", "least_direct_gap_eV": 5.4, "band_gap_with_spin_orbit_eV": 5.22, "least_direct_gap_with_spin_orbit_eV": 5.22}, "structure": {"cell": {"a": 8.62, "b": 12.148, "c": 4.278}, "sites": [["K", "2a", 0, 0, 0], ["Na", "2b", 0.5, 0, 0], ["Na", "4f", 0.25, 0.25, 0.5], ["Br", "4h", 0.2684, 0, 0.5], ["Br", "4i", 0, 0.259, 0]], "relaxed_in": "r²SCAN+rVV10", "starting_structure": "a calculated one from the Alexandria database"}, "ground_state": {"method": "r²SCAN+rVV10", "program": "dft", "energy_above_hull_meV_per_atom": 19, "band_gap_eV": 4.86, "magnetic_order": "none"}, "notes_on_the_results": {"on_the_method": {"known_error": "In our tests on ten ionic halides to which it gave 4 to 6 eV, HSE06 was 1.1 to 2.6 eV narrower than the measured band gap."}}, "run_times": {"this_property": ["HSE06 single point with band energies (8 atoms, 45 k-points, bands at 5 k-points): 15 s on 16 vCPUs (Intel Xeon).", "r²SCAN+SOC single point with band energies (8 atoms, 32 k-points, with a search for the band edges over many further k-points): 8 s on 16 vCPUs (AMD EPYC).", "HSE06+SOC single point (8 atoms, 45 k-points): 61 s on 16 vCPUs (Intel Xeon).", "r²SCAN single point, 2 runs (8 atoms): 7 s (180 k-points) and 8 s (54 k-points) on 4 vCPUs (Intel Xeon).", "r²SCAN single point with band energies, 2 runs (8 atoms, 54 k-points): 13 s (bands at 4 k-points) and 21 s (bands at 72 k-points) on 4 vCPUs (Intel Xeon).", "Together these used 26 vCPU-minutes."]}}